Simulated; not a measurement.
{"property": "capture of carriers at a defect's level", "host": "crystalline InGaZnO₄, with Ga and Zn ordered in rows", "formula": "InGaZnO4", "space_group": "P2/m", "defect": "an interstitial H next to an interstitial O", "symbol": "H_i–O_i", "level": "(+2/+1)", "series": ["Capture at the levels of H_i–O_i in crystalline InGaZnO₄, with Ga and Zn ordered in rows", "Capture at the (+2/+1) level of H_i in crystalline InGaZnO₄, with Ga and Zn ordered in rows, alone and with a neighbouring defect", "Capture at the (+2/+1) level of O_i in crystalline InGaZnO₄, with Ga and Zn ordered in rows, alone and with a neighbouring defect"], "method": "Every value is calculated by DFT, and not measured, in our plane-wave PAW DFT code. Each is under its method's name: the screened hybrid HSE06; DD-r²SCAN, which is r²SCAN with a share of 1/ε∞ = 0.247 of unscreened exact exchange; the middle-range hybrid HISS; or plain r²SCAN, whose gap is too narrow. The cell has 168 sites, on r²SCAN's lattice, with one mean-value k-point and smooth cutoffs centred on 510 eV (HSE06 and HISS) and 540 eV (DD-r²SCAN and r²SCAN). Each charge's start came from a search of many sites, shapes and spins in r²SCAN and HSE06, on an earlier build. HSE06 relaxed those starts. To find two states that a downhill path joins, one charge's structure is then given the other charge and relaxed. Each method relaxed both states at those spins, and followed each along the line through the minima, with closed shells kept unpolarised. Lower electronic states were searched for at both minima's structures, and not at the other points. The points take a looser SCF tolerance than the default, which moved a test's energy by under 0.2 meV. Where the carrier leaves its orbital on the defect, the difference of the two curves is extended as a straight line. Levels have Kumagai and Oba's correction (Phys. Rev. B 89, 195205), and count from that method's own band edges. The ions beyond the cell are added, as a second vibration that a point charge displaces, to the relaxation energies, Huang–Rhys factors, light, barriers and cross-sections. Cross-sections follow Alkauskas, Yan and Van de Walle (Phys. Rev. B 90, 075202), on each method's anharmonic curves. All take HSE06's electron–phonon coupling with the bands within 26 meV of the edge, uncorrected for the cell's charge, and a point charge's Sommerfeld factor at HSE06's harmonic mean mass. That analysis is by our own code. There is no spin–orbit coupling, dispersion term, vibrational entropy or narrowing of the gap by vibrations.", "lab_check": {"result": "This kind missed most of the marks that were set before it was compared with measurements. Only its levels passed. The figures are HSE06's, mostly for Si, Ge and GaN, and no gate oxide or silicon nitride was checked.", "levels": "Passed in HSE06 and DD-r²SCAN, and missed in the other two. 55 of 57 were found, and missed by 0.13 eV on average (10% of the gap), and by up to 0.67. DD-r²SCAN's missed by 0.13, HISS's by 0.18 and r²SCAN's by 0.28. Differences within a host missed by 0.14 eV, which is 90% of their mean size, though those over 0.2 eV had the right sign in 93% of pairs. The only three in oxides (Ga₂O₃ and ZnO) were all about 0.4 eV too shallow (34 to 71% of their depth). HSE06's gaps of GaN and AlN are 8% too narrow, and the other hybrids' 5 to 16% too wide. Oxides' gaps may be further off.", "relaxation_energies": "Missed. 20 were too large by 0.17 eV on average (53% of the measured mean), as an offset and not a factor, and the other hybrids' were larger still. In GaN about 0.07 eV of that comes from how the measured ones are defined. Changes within a host were good to 28%, and those over 0.1 eV had the right sign in 96% of pairs. Ten phonon energies were 37% too low, largely as they leave out the ions beyond the cell.", "light": "Missed. All 16 energies were too low, by 0.45 eV on average (17%; DD-r²SCAN's missed by 12% and HISS's by 11%) and by up to 1.3 in ZnO, though changes over 0.2 eV within a host all had the right sign. Ten widths in GaN were within 11% on average, but their order was unreliable.", "cross_sections": "Missed badly. 30 of 44 got a value. The 16 that release under three times their relaxation energy were off by a median factor of 10, and by up to 10⁵. The other 14 were off by a median factor of about 6,000, and by up to 10¹⁰ or more, nearly all too low, as were all 7 at attractive centres.", "barriers": "Missed. The cross-sections' own had a value for only 11, which missed by 0.02 eV on average, or as much as their size. Of the 16 classical barriers on the curves, 8 were under 0.1 eV, and the rest were 0.12 to 2.3 eV. So a high barrier or a small cross-section here doesn't show that the real capture is slow."}, "known_error": "A random sample, of 69 levels of 25 defects, was repeated in HSE06 in a cell about twice as large, at one k-point. In gaps over 2 eV the levels moved by 0.3% of the gap on average, the relaxation energies by 1.5% of their mean and the barriers by 5% of theirs. In narrower gaps those were 1.3%, 7% and 27%, the last mostly in a few cases. Cross-sections typically moved under twofold, but at worst by over 10⁵ (in Ge). By the later, fuller set of those repeats, about one in nine distances between the minima, and one in seven Huang–Rhys factors, moved by 10% or more. Searching 26 crossings in all coordinates changed their barriers by about 20% of their mean, and lowered 5 by over 0.1 eV. In a small cell, VASP's HSE06 repeated 172 sums of the two relaxation energies to 0.3% of their mean in the wider gaps, and to 0.5% in the narrower. In one more it ended in another electronic state, and was 55% higher. A barrier that rests on an extended curve is rough. Searching 61 defects again, with three times the random moves, found a lower state at 7 of their 183 stable charges (4%).", "definitions": "Q is the mass-weighted distance along the straight line from the higher charge's minimum (x = 0) to the lower's (x = 1). A charge's relaxation energy is its energy at the other's structure above its own minimum. Its phonon energy is from the cell's curvature along Q about that minimum, and its Huang–Rhys factor counts the phonons in its relaxation. A barrier on the curves is the least classical energy at which the two states meet, with the carrier at its band's edge. Tunnelling or a crossing off the line can make a real activation energy far lower, and a repulsive centre's field adds to it. Marcus's is (released − λ)²/4λ, for the mean relaxation energy λ, where the two are within twofold. A capture is inverted if it releases more than the final charge's relaxation energy. Light's energies are vertical ones, between the level and that band's edge. They're given where they lie in the gap and both charges keep the carrier on the defect, and don't show that it glows. A width is at half height, for a Gaussian. It takes one vibration along the line for all those in the cell, and so is narrower than they would give wherever soft and stiff ones both take part. A cross-section is for direct capture by many phonons alone, into one final structure, and is the coefficient over √(3kT/m), with the density-of-states mass. It leaves out capture through excited or hydrogen-like states, other vibrations, Auger capture and light, so a real one can be far larger. The carrier is taken to be in its band, though many oxides trap holes by themselves. A host's atom between the sites, with an empty site beside it, has sometimes just swung aside by about 1 Å, with its bonds whole. A small v is a vacancy.", "notes_with_values_in_HSE06_unless_they_name_another_method": ["Some of these results are doubtful; see the notes after them."], "band_gap_eV": {"HSE06": 3.02, "DD-r²SCAN": 4.08, "HISS": 4.04, "r²SCAN": 1.79}, "level_above_valence_band_eV": {"HSE06": 0.51, "DD-r²SCAN": 1.05, "HISS": 0.99, "r²SCAN": -0.39}, "distance_between_the_minima_u½Å": {"HSE06": 4.23, "DD-r²SCAN": 4.09, "HISS": 4.3, "r²SCAN": 3.83}, "longest_move_of_an_atom_Å": {"HSE06": 1.18, "DD-r²SCAN": 1.07, "HISS": 1.07, "r²SCAN": 1.12}, "part_of_each_relaxation_energy_from_ions_beyond_the_cell_eV": 0.26, "states": [{"charge": 2, "net_spin_μB": 1, "structure_in_HSE06": "One H lies between the sites, with 1 O at 0.97 Å. One O lies 0.73 Å from a 4-fold site of O, with 1 O at 1.30 Å and 2 In at 2.31 to 2.32 Å. Those two atoms are 2.51 Å apart. Of the host's other atoms, these have drawn together: In–O from 3.27 to 2.29 Å. Of the host's other atoms, these have drawn apart: O–In from 2.21 to 3.16 Å.", "relaxation_is_a_rough_one_from_an_extended_curve_in": "HSE06, DD-r²SCAN and r²SCAN", "relaxation_energy_eV": {"HSE06": 1.24, "DD-r²SCAN": 1.38, "HISS": 1.54, "r²SCAN": 0.96}, "phonon_energy_meV": {"HSE06": 45, "DD-r²SCAN": 43, "HISS": 41, "r²SCAN": 44}, "Huang_Rhys_factor": {"HSE06": 25.0, "DD-r²SCAN": 30.0, "HISS": 34.0, "r²SCAN": 20.0}}, {"charge": 1, "net_spin_μB": 0, "structure_in_HSE06": "One H lies between the sites, with 1 O at 0.98 Å. One O lies 0.75 Å from a 4-fold site of O, with 1 O at 1.42 Å and 2 In at 2.13 Å. Those two atoms are 2.27 Å apart. Of the host's other atoms, these have drawn apart: O–In from 2.21 to 2.99 Å.", "relaxation_energy_eV": {"HSE06": 1.57, "DD-r²SCAN": 1.64, "HISS": 1.72, "r²SCAN": 1.2}, "phonon_energy_meV": {"HSE06": 46, "DD-r²SCAN": 44, "HISS": 42, "r²SCAN": 46}, "Huang_Rhys_factor": {"HSE06": 32.0, "DD-r²SCAN": 35.0, "HISS": 39.0, "r²SCAN": 24.0}}], "electron_capture": {"reaction": "H_i–O_i(+2) + e⁻ → H_i–O_i(+1)", "centre": "attractive", "energy_released_eV": {"HSE06": 2.51, "DD-r²SCAN": 3.03, "HISS": 3.05, "r²SCAN": 2.18}, "Marcus's_barrier_eV": {"HSE06": 0.22, "DD-r²SCAN": 0.38, "HISS": 0.31, "r²SCAN": 0.28}, "emitted_light_eV": {"HSE06": 0.94, "DD-r²SCAN": 1.39, "HISS": 1.33, "r²SCAN": 0.98}, "its_width_at_0_K_eV": {"HSE06": 0.44, "DD-r²SCAN": 0.47, "HISS": 0.47, "r²SCAN": 0.4}, "doubts_on_the_cross_section": "The coupling along the line is very weak, as it is where symmetry forbids it, so other vibrations, or a band just past the edge, may carry the capture. An attractive centre often captures much faster through its hydrogen-like states.", "direct_multiphonon_cross_section_at_300_K_cm²": {"HSE06": 1e-20, "DD-r²SCAN": 3.6e-23, "HISS": 1.2e-22, "r²SCAN": 2.1e-21}, "its_range_among_the_hybrids_in_decades": 2.4, "in_HSE06": {"coupling_eV_per_u½Å": 0.0019, "coupling_taken_at": "H_i–O_i(+2)", "Sommerfeld_factor_at_300_K": 14.0, "coefficient_at_300_K_cm³_per_s": 2.3e-13, "cross_section_cm²": {"150 K": 7.1e-21, "450 K": 2.3e-20}, "its_activation_energy_near_300_K_eV": 0.04}}, "hole_capture": {"reaction": "H_i–O_i(+1) + h⁺ → H_i–O_i(+2)", "centre": "repulsive", "energy_released_eV": {"HSE06": 0.51, "DD-r²SCAN": 1.05, "HISS": 0.99, "r²SCAN": -0.39}, "barrier_rests_on_an_extended_curve_in": "DD-r²SCAN and r²SCAN", "barrier_on_the_curves_eV": {"DD-r²SCAN": 0.05}, "Marcus's_barrier_eV": {"HSE06": 0.14, "DD-r²SCAN": 0.03, "HISS": 0.06, "r²SCAN": 0.5}, "absorbed_light_that_frees_the_carrier_eV": {"HSE06": 2.08, "DD-r²SCAN": 2.7, "HISS": 2.71, "r²SCAN": 0.81}, "direct_multiphonon_cross_section_at_300_K_cm²": {"HSE06": 4.6e-23, "DD-r²SCAN": 3e-19, "HISS": 2.4e-20, "r²SCAN": "under 1e-24"}, "its_range_among_the_hybrids_in_decades": 3.8, "in_HSE06": {"coupling_eV_per_u½Å": 0.0057, "coupling_taken_at": "H_i–O_i(+2)", "Sommerfeld_factor_at_300_K": 0.00055, "coefficient_at_300_K_cm³_per_s": 3.7e-16, "cross_section_cm²": {"150 K": "under 1e-24", "450 K": 3e-21}, "its_activation_energy_near_300_K_eV": 0.31}}, "agreement_between_methods": {"the_level_lies": {"in the gap's lower half": "HSE06, DD-r²SCAN and HISS", "outside the gap": "r²SCAN"}, "the_lower_barrier_on_the_curves_is": {"the hole's": "HSE06, DD-r²SCAN and HISS", "the electron's": "r²SCAN"}, "the_electron's_capture_is": {"inverted": "HSE06, DD-r²SCAN, HISS and r²SCAN"}, "the_hole's_capture_is": {"not inverted": "HSE06, DD-r²SCAN, HISS and r²SCAN"}, "range_of_λ_among_the_hybrids_as_percent_of_its_mean": 15}, "atoms_in_HSE06": {"orbital_that_takes_the_carrier": "By Löwdin's projections at x = 0.5 and one k-point, which can make like atoms differ, it has 40% on O3 (mostly p), 36% on O1 (mostly p) and 6% on O5 (mostly p), and 1% on the half of the atoms that is furthest from the defect.", "bonds_and_near_distances_that_change_most_Å_from_+2_to_+1": ["O2–In3 2.298 → 2.634", "In2–O8 2.291 → 2.513", "In2–O1 2.323 → 2.133", "In1–O1 2.306 → 2.130", "Zn2–O4 2.419 → 2.267", "O2–In4 2.410 → 2.282"], "columns": "atom | place at x = 0, in Å from the defect's middle | move to x = 1, in Å | moments at x = 0 and 1, in μB | Bader charges likewise", "nearest_atoms": ["O1 | 0.59 -1.09 -0.18 | 0.01 -0.02 -0.09 | 0.42 0.00 | -0.41 -0.70", "H1 | -0.59 1.09 0.18 | -0.65 -0.98 0.03 | 0.00 0.00 | 0.58 0.60", "O2 | -1.52 1.36 0.08 | -0.07 -0.34 0.02 | 0.00 0.00 | -1.29 -1.32", "O3 | -0.42 -1.73 0.30 | -0.15 0.12 0.04 | 0.46 0.00 | -0.41 -0.73", "O4 | -0.04 0.31 2.15 | 0.04 0.01 0.09 | 0.00 0.00 | -1.34 -1.33", "O5 | 1.54 1.27 -0.30 | 0.13 0.07 0.04 | 0.03 0.00 | -1.29 -1.30", "Ga1 | -1.66 1.30 2.14 | 0.03 -0.02 -0.03 | 0.00 0.00 | 1.99 1.99", "In1 | 1.88 -2.58 -1.40 | -0.06 0.05 0.10 | 0.02 0.00 | 1.98 1.99", "In2 | 0.25 0.42 -1.91 | -0.02 -0.01 0.20 | 0.01 0.00 | 1.95 1.97", "Ga2 | -0.02 -1.57 2.31 | -0.02 -0.01 -0.10 | 0.01 0.00 | 2.00 2.01", "O6 | 1.94 -0.67 -2.44 | -0.01 0.05 0.01 | 0.00 0.00 | -1.32 -1.33", "Zn1 | 1.67 1.28 1.74 | 0.00 0.00 -0.02 | 0.00 0.00 | 1.36 1.36", "In3 | -1.59 3.28 -1.18 | 0.01 0.02 -0.05 | 0.00 0.00 | 1.99 1.98", "O7 | 3.35 -1.59 -0.20 | 0.05 0.03 0.02 | 0.02 0.00 | -1.29 -1.30", "In4 | -3.27 0.30 -1.20 | -0.03 -0.01 -0.02 | 0.00 0.00 | 1.99 1.98", "O8 | 0.16 0.41 -4.20 | -0.02 -0.01 -0.02 | 0.00 0.00 | -1.36 -1.36", "Zn2 | 0.08 0.41 4.57 | 0.01 -0.02 -0.06 | 0.00 0.00 | 1.36 1.36", "O9 | 3.38 2.28 -2.11 | 0.04 0.03 -0.02 | 0.00 0.00 | -1.31 -1.31"]}, "curves_in_HSE06": {"columns": "x | Q in u½Å | the cell's energy in eV above its own minimum, of H_i–O_i(+2) | of H_i–O_i(+1). Brackets mark a point that the curve leaves out, as one charge's electrons are changing their state there or before it, and a dash one that wasn't obtained.", "points": ["-0.75 | -3.17 | 2.549 | 5.560", "-0.53 | -2.24 | 1.367 | 3.944", "-0.34 | -1.45 | 0.595 | 2.741", "-0.18 | -0.77 | 0.168 | 1.926", "0.00 | 0.00 | 0.000 | 1.306", "0.10 | 0.42 | 0.044 | 1.099", "0.20 | 0.85 | 0.160 | 0.964", "0.30 | 1.27 | 0.312 | 0.866", "0.40 | 1.69 | 0.464 | 0.772", "0.50 | 2.12 | 0.588 | 0.653", "0.60 | 2.54 | 0.671 | 0.501", "0.70 | 2.96 | 0.723 | 0.329", "0.80 | 3.39 | 0.763 | 0.165", "0.90 | 3.81 | (0.805) | 0.045", "1.00 | 4.23 | (0.849) | 0.000", "1.18 | 4.99 | (1.036) | 0.164", "1.34 | 5.68 | (1.466) | 0.598", "1.52 | 6.45 | (2.235) | 1.379", "1.73 | 7.33 | – | 2.561"]}, "host_crystal": {"primitive_cell_Å": ["6.6346 0.0248 0.0275", "-1.6479 2.8543 0.0000", "1.6985 0.9806 8.6074"], "supercell_matrix": [[-2, -3, 1], [0, 3, -1], [-1, -3, -1]], "nearest_image_Å": 13.2, "means_over_directions_in_r²SCAN": {"optical_permittivity": 4.05, "static_permittivity": 11.9, "mean_longitudinal_optical_phonon_meV": 70}, "masses_of_one_band_and_valley_in_HSE06": {"electron": {"density_of_states": 0.25, "harmonic_mean": 0.25}, "hole": {"density_of_states": 2.1, "harmonic_mean": 1.7}}}, "notes_on_the_results": {"notes_with_values_in_HSE06_unless_they_name_another_method": ["This H_i–O_i(+1) lies 0.06 eV above the lowest that was found at that charge. The level between the two charges' lowest states is at 0.45 eV from the valence band's edge.", "In the search for starts this pair at +2 lay above its separated parts at every Fermi level, so there it isn't bound, and would last only while they can't move.", "In HSE06, DD-r²SCAN, HISS and r²SCAN an atom moves by over 0.6 Å, so one straight vibration describes the change only roughly.", "In r²SCAN the level lies outside the gap, so one of the two charges would give up its carrier to a band."]}, "run_times": ["HSE06 relaxation and search for lower electronic states in our DFT code, 3 runs (170 atoms): 26 to 37 s each on one H200.", "HSE06 in our DFT code: both charges' relaxations, the points of both curves, and the searches for lower electronic states (170 atoms): 303 s on one H200.", "HSE06 relaxation of the perfect supercell, and band edges in the primitive cell, in our DFT code (168 atoms): 20 s on one H200.", "HSE06 electron–phonon couplings with the band edges in our DFT code (170 atoms): 108 s on one H200.", "DD-r²SCAN in our DFT code: both charges' relaxations, the points of both curves, and the searches for lower electronic states (170 atoms): 398 s on one H200.", "DD-r²SCAN relaxation of the perfect supercell, and band edges in the primitive cell, in our DFT code (168 atoms): 27 s on one H200.", "HISS in our DFT code: both charges' relaxations, the points of both curves, and the searches for lower electronic states (170 atoms): 556 s on one H200.", "HISS relaxation of the perfect supercell, and band edges in the primitive cell, in our DFT code (168 atoms): 41 s on one H200.", "r²SCAN in our DFT code: both charges' relaxations, the points of both curves, and the searches for lower electronic states (170 atoms): 1,721 s on 32 vCPUs (AMD EPYC).", "r²SCAN relaxation of the perfect supercell, and band edges in the primitive cell, in our DFT code (168 atoms): 18 s on 32 vCPUs (AMD EPYC)."]}